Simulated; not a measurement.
{"formula": "YScAs", "space_group": "P4/nmm", "property": "magnetic ground state among collinear orders", "method": {"name": "r²SCAN", "program": "dft", "known_error": "On metals with no moment on V to Ni or in an f shell in our tests, it told rightly whether a magnet has a net moment or is an antiferromagnet in 4 of 7, gave moments to 7 of 18 that have no magnetic order, and made weak magnets' moments several times too large. Its competing phases and elements may have used any of our builds. Put on one zero, their energies agreed within 0.13 meV per atom in nine of ten, but about one magnetic run in fifty ended in another state."}, "notes": ["The moments are spins alone, and a site's is that within a sphere whose radius is about 0.4 of its atom's shortest bond.", "The polarisation is averaged over about 0.1 eV."], "caution": "Some of these results are doubtful; see the notes after them.", "values": {"magnetic_order": "ferromagnetic", "kind_of_order_is_decided_in_this_method": false, "net_moment_μB_per_formula_unit": 0.19, "magnetisation_T": 0.032, "site_moments_μB": {"Y": -0.06, "Sc": 0.25}, "spin_polarisation_at_fermi_level_percent": 30, "list_of_orders": [{"order": "parallel spins", "energy_meV_per_magnetic_atom": 0}, {"order": "spins opposed in none of the Sc–Sc pairs at 2.91 Å, none at 4.12 Å and all at 7.87 Å", "energy_meV_per_magnetic_atom": 1.1}, {"order": "spins opposed in half of the Sc–Sc pairs at 2.91 Å, half at 4.12 Å and all at 7.87 Å", "energy_meV_per_magnetic_atom": 11.2}, {"order": "spins opposed in half of the Sc–Sc pairs at 2.91 Å, all at 4.12 Å and none at 7.87 Å", "energy_meV_per_magnetic_atom": 14.2}]}, "structure": {"origin_choice": 2, "cell": {"a": 4.121, "c": 7.871}, "sites": [["Y", "2c", 0.25, 0.25, 0.3539], ["Sc", "2a", 0.75, 0.25, 0], ["As", "2c", 0.25, 0.25, 0.7374]], "relaxed_in": "r²SCAN", "starting_structure": "a calculated one from the Alexandria database"}, "ground_state": {"method": "r²SCAN", "program": "dft", "energy_above_hull_meV_per_atom": 28}, "notes_on_the_results": {"notes": ["By their coarse meshes of k-points, the list's energies can be several meV off.", "The magnetic order is undecided, since the lowest states are too close to rank with confidence. The values are for one of them. DFT often gives a metal weak moments that the real one lacks, so this one's may not be real.", "This is the lowest state found from nine collinear starts. The list's distances and energies, per Sc, are from rougher runs with fewer k-points, on the structure relaxed from parallel spins. With the two compared states relaxed and with the full k-points, the best other state lies 1.8 meV per Sc higher. The list leaves out further states, from +14.6 up."]}}